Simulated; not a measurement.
{"material": "amorphous Er₂Zr₂O₇ on GaN", "family": "amorphous insulators on GaN and silicon carbide", "design": {"channel": "GaN", "host": "Er", "guest": "Zr", "share": 0.5, "nitrogen": 0}, "what": "one cell of amorphous Er₂Zr₂O₇", "formula": "Er18Zr18O63", "method": "Quenched from the melt with the learned potential PET-MAD, which also gave the vibrations, and relaxed with its cell in r²SCAN (our DFT code). The gap with vibrations is from one snapshot, so its difference from the gap at rest is noisy. A gap is at Γ. It passes over one filled level for every 20 anions, and up to as many empty ones that are spread over fewer than ten atoms. The optical permittivity is from r²SCAN in VASP.", "check_against_measurements": {"summary": "Barriers for holes were compared with 18 photoemission values from three groups, mostly of simple oxides on GaN. A change of insulator within one group's values was 0.63 eV off, against 1.03 eV for predicting no change, but among the metal oxides alone it was hardly better than predicting no change. Barriers for electrons failed the same check (1.6 eV off, no better than no change), and oxynitrides, the interface's own dipole and the other properties are unchecked.", "properties": {"barrier for holes": {"bar": "missed, with an error in a change of 0.63 eV, where 0.5 was allowed and predicting no change gives 1.03", "least_change_taken_as_resolved": "0.65 eV"}}, "failed": {"barrier for electrons": "an error in a change of 1.63 eV, against a bar of 0.50 and 1.60 for predicting no change"}}, "known_limit": "Against 12 measured cases on GaN and SiC, ten of this method's conduction edges were within about 0.8 eV, as often high as low. MgO's was about 3 eV too low, and that of an oxide of Al and Ti 1.5 eV too high. So a change in the barrier for electrons between insulators was no better than predicting none. Where our DFT code holds a lanthanide's 4f shell in the core, it uses pslibrary's PAW files with an added f projector. That projector was set by agreement with VASP, so a repeat in VASP isn't wholly independent.", "caveats": ["The learned potential treated Er as Y. DFT has Er with its 4f shell in the core, so the edges leave out any 4f levels.", "By our own rule, a cell is partly crystallised if its cations' strongest Bragg peak is over half a perfect crystal's. Glassy ones have 0.15 to 0.4 of it, and some lie between.", "The hybrid's gaps of these glasses can miss those of real films by about 2 eV either way. Silica's is 9.9 eV against a measured 8.9 (Afanas'ev and Stesmans, 2000), and MgO's barriers on GaN are 2.3 eV for holes and 0.1 for electrons, against a measured 1.2 and 2.8 (Supardan and colleagues, 2019)."], "quench_ps": 13.8, "partly_crystallised": false, "density_g_cm3": 6.871, "optical_permittivity_zz": 4.044, "gap_ev": {"r2scan": 4.414, "hse06": 5.476, "dielectric_dependent_pbe0": 6.216, "dielectric_dependent_pbe0_with_vibrations": 5.868}, "cations": {"Er": {"anions_around": 6.611, "median_bond_angstrom": 2.264}, "Zr": {"anions_around": 6.056, "median_bond_angstrom": 2.098}}, "largest_force_left_ev_angstrom": 0.04, "structure_from_learned_potential": {"lattice_angstrom": [[11.202, 0.0, 0.0], [0.0, 11.202, 0.0], [0.0, 0.0, 11.202]], "sites_fractional": [["Zr", 0.533, 0.7195, 0.0736], ["Zr", 0.6305, 0.9809, 0.1102], ["O", 0.7898, 0.306, 0.9274], ["Er", 0.6114, 0.2412, 0.9988], ["Er", 0.7972, 0.4784, 0.0235], ["O", 0.0947, 0.5287, 0.3914], ["Zr", 0.4944, 0.9326, 0.8131], ["Er", 0.1773, 0.8126, 0.7809], ["O", 0.3532, 0.3692, 0.7233], ["O", 0.8483, 0.2282, 0.6816], ["Zr", 0.296, 0.3434, 0.0954], ["O", 0.5943, 0.5167, 0.3831], ["O", 0.7045, 0.8743, 0.4708], ["Er", 0.3484, 0.9015, 0.3171], ["O", 0.106, 0.2725, 0.0885], ["O", 0.0175, 0.1535, 0.85], ["O", 0.7809, 0.9878, 0.6771], ["Zr", 0.7533, 0.5225, 0.4728], ["O", 0.4838, 0.6392, 0.9129], ["O", 0.0805, 0.2609, 0.3953], ["Er", 0.0167, 0.6989, 0.3389], ["Zr", 0.2014, 0.2002, 0.5341], ["O", 0.4734, 0.3758, 0.0531], ["O", 0.6512, 0.5824, 0.0951], ["O", 0.9532, 0.8658, 0.4446], ["O", 0.5367, 0.8176, 0.6837], ["O", 0.4958, 0.568, 0.6771], ["O", 0.4129, 0.7419, 0.3845], ["Er", 0.0239, 0.3944, 0.2528], ["O", 0.1975, 0.4697, 0.1729], ["Zr", 0.3794, 0.5271, 0.8142], ["O", 0.2611, 0.8601, 0.6119], ["Er", 0.6398, 0.041, 0.5334], ["O", 0.2066, 0.0466, 0.4155], ["Er", 0.4741, 0.4187, 0.5204], ["Zr", 0.4418, 0.1915, 0.3203], ["Zr", 0.9366, 0.0683, 0.7143], ["Zr", 0.7299, 0.3507, 0.7435], ["O", 0.8353, 0.7339, 0.798], ["Er", 0.1098, 0.1213, 0.2331], ["O", 0.3021, 0.2156, 0.9333], ["O", 0.5713, 0.2942, 0.8073], ["Zr", 0.7807, 0.8427, 0.3134], ["Zr", 0.7535, 0.211, 0.2919], ["Er", 0.1475, 0.3022, 0.8273], ["Zr", 0.908, 0.5825, 0.7426], ["O", 0.8515, 0.3818, 0.3823], ["O", 0.5034, 0.0709, 0.6853], ["O", 0.1785, 0.795, 0.3981], ["O", 0.9313, 0.8196, 0.2056], ["O", 0.0284, 0.9091, 0.6881], ["O", 0.8846, 0.4462, 0.6094], ["O", 0.1047, 0.337, 0.6226], ["O", 0.4338, 0.6098, 0.1714], ["O", 0.9514, 0.5213, 0.1242], ["O", 0.7352, 0.023, 0.2614], ["Zr", 0.4118, 0.2004, 0.7793], ["Er", 0.1467, 0.5255, 0.578], ["O", 0.7464, 0.5122, 0.8267], ["O", 0.5996, 0.8492, 0.9379], ["Zr", 0.074, 0.8527, 0.1024], ["O", 0.8208, 0.6653, 0.3748], ["O", 0.6991, 0.3501, 0.1572], ["O", 0.3261, 0.9151, 0.8738], ["O", 0.0908, 0.7604, 0.9495], ["O", 0.3627, 0.255, 0.4807], ["O", 0.4984, 0.0859, 0.9214], ["O", 0.252, 0.4539, 0.9371], ["O", 0.3967, 0.3881, 0.274], ["O", 0.5363, 0.131, 0.1592], ["O", 0.0157, 0.0218, 0.0862], ["O", 0.7486, 0.6386, 0.6106], ["O", 0.3217, 0.5445, 0.4979], ["O", 0.147, 0.7007, 0.1815], ["O", 0.4777, 0.0334, 0.3956], ["O", 0.2603, 0.6334, 0.7357], ["O", 0.0205, 0.6686, 0.6279], ["Er", 0.11, 0.5711, 0.0215], ["Er", 0.2888, 0.5942, 0.3058], ["O", 0.7966, 0.1617, 0.4589], ["O", 0.0113, 0.4892, 0.8585], ["O", 0.2488, 0.1565, 0.7018], ["O", 0.215, 0.9504, 0.17], ["Er", 0.3413, 0.0413, 0.0398], ["O", 0.6666, 0.8109, 0.1785], ["Er", 0.6393, 0.679, 0.781], ["Er", 0.9187, 0.1725, 0.0187], ["Zr", 0.9285, 0.2824, 0.5204], ["Er", 0.4, 0.7199, 0.5723], ["O", 0.9157, 0.2177, 0.214], ["O", 0.0273, 0.109, 0.5654], ["O", 0.5922, 0.2695, 0.3664], ["O", 0.3014, 0.1778, 0.1924], ["Er", 0.8457, 0.8145, 0.6049], ["O", 0.4533, 0.8945, 0.129], ["O", 0.7402, 0.0835, 0.0175], ["Zr", 0.5528, 0.4623, 0.2074], ["Zr", 0.1173, 0.9173, 0.513], ["O", 0.6564, 0.3929, 0.5854]]}, "structure_after_r2scan": {"lattice_angstrom": [[10.984, -0.083, -0.107], [-0.083, 11.292, -0.201], [-0.107, -0.201, 11.034]], "sites_fractional": [["Zr", 0.5325, 0.7114, 0.0809], ["Zr", 0.6317, 0.9767, 0.1093], ["O", 0.7924, 0.3052, 0.9292], ["Er", 0.6171, 0.235, 0.0011], ["Er", 0.7937, 0.4776, 0.0277], ["O", 0.0882, 0.5351, 0.3864], ["Zr", 0.4893, 0.9272, 0.8168], ["Er", 0.1651, 0.7984, 0.7719], ["O", 0.3492, 0.3609, 0.7301], ["O", 0.8549, 0.2391, 0.6803], ["Zr", 0.2925, 0.341, 0.097], ["O", 0.5904, 0.5299, 0.3898], ["O", 0.7021, 0.8727, 0.4792], ["Er", 0.3496, 0.9072, 0.3179], ["O", 0.1042, 0.2679, 0.1016], ["O", 0.0211, 0.1674, 0.85], ["O", 0.7833, 0.9945, 0.6815], ["Zr", 0.7601, 0.5261, 0.4687], ["O", 0.4912, 0.6303, 0.9142], ["O", 0.0841, 0.263, 0.3892], ["Er", 0.0156, 0.6998, 0.3275], ["Zr", 0.2052, 0.2042, 0.5283], ["O", 0.4759, 0.3623, 0.0578], ["O", 0.6509, 0.5792, 0.1042], ["O", 0.9497, 0.8599, 0.4484], ["O", 0.5369, 0.8093, 0.6887], ["O", 0.4964, 0.5636, 0.6746], ["O", 0.4102, 0.7484, 0.3846], ["Er", 0.0215, 0.3923, 0.2501], ["O", 0.1926, 0.4707, 0.1718], ["Zr", 0.3783, 0.5238, 0.8114], ["O", 0.2622, 0.8547, 0.6128], ["Er", 0.6395, 0.0386, 0.5406], ["O", 0.2101, 0.0474, 0.4126], ["Er", 0.4785, 0.4262, 0.5157], ["Zr", 0.4454, 0.1974, 0.3185], ["Zr", 0.9433, 0.0777, 0.7106], ["Zr", 0.7275, 0.3483, 0.7481], ["O", 0.8341, 0.7392, 0.8044], ["Er", 0.1087, 0.1197, 0.2313], ["O", 0.292, 0.2113, 0.9322], ["O", 0.5718, 0.2839, 0.8094], ["Zr", 0.7814, 0.8449, 0.32], ["Zr", 0.7433, 0.2079, 0.2844], ["Er", 0.1472, 0.3121, 0.819], ["Zr", 0.9096, 0.588, 0.7468], ["O", 0.85, 0.3786, 0.3762], ["O", 0.5023, 0.0612, 0.6918], ["O", 0.1756, 0.7984, 0.3938], ["O", 0.9293, 0.8214, 0.2009], ["O", 0.0292, 0.9165, 0.6878], ["O", 0.9065, 0.4604, 0.5966], ["O", 0.1102, 0.3402, 0.6197], ["O", 0.429, 0.6032, 0.1715], ["O", 0.9525, 0.5216, 0.1251], ["O", 0.7449, 0.0139, 0.2632], ["Zr", 0.405, 0.1934, 0.7831], ["Er", 0.1373, 0.5266, 0.5732], ["O", 0.748, 0.5133, 0.8304], ["O", 0.596, 0.8473, 0.9446], ["Zr", 0.0689, 0.8498, 0.0943], ["O", 0.8218, 0.6623, 0.3698], ["O", 0.7064, 0.3541, 0.1534], ["O", 0.3175, 0.9055, 0.874], ["O", 0.0865, 0.7477, 0.942], ["O", 0.3718, 0.2585, 0.4832], ["O", 0.491, 0.081, 0.9353], ["O", 0.2533, 0.4523, 0.9394], ["O", 0.387, 0.3892, 0.2743], ["O", 0.5727, 0.1435, 0.1782], ["O", 0.0255, 0.021, 0.0671], ["O", 0.7551, 0.6406, 0.614], ["O", 0.3175, 0.5455, 0.495], ["O", 0.148, 0.7016, 0.1756], ["O", 0.4848, 0.0435, 0.3967], ["O", 0.26, 0.6282, 0.7316], ["O", 0.0311, 0.6784, 0.6454], ["Er", 0.1111, 0.5687, 0.022], ["Er", 0.2854, 0.5976, 0.3048], ["O", 0.779, 0.167, 0.4593], ["O", 0.0149, 0.4847, 0.8536], ["O", 0.2436, 0.1492, 0.6946], ["O", 0.2105, 0.9474, 0.1739], ["Er", 0.3227, 0.0333, 0.0331], ["O", 0.6628, 0.8092, 0.1809], ["Er", 0.6399, 0.6766, 0.7832], ["Er", 0.9207, 0.1712, 0.0173], ["Zr", 0.9265, 0.2849, 0.5154], ["Er", 0.3976, 0.7168, 0.5711], ["O", 0.9126, 0.2072, 0.2143], ["O", 0.0241, 0.1123, 0.5547], ["O", 0.5892, 0.3018, 0.3546], ["O", 0.307, 0.1708, 0.1878], ["Er", 0.8458, 0.8195, 0.6147], ["O", 0.4493, 0.9104, 0.1354], ["O", 0.7431, 0.0813, 0.0157], ["Zr", 0.5533, 0.4557, 0.2131], ["Zr", 0.1199, 0.9204, 0.5127], ["O", 0.6637, 0.3975, 0.5867]]}, "run_times": ["r²SCAN and HSE06 on the channel's crystal in our DFT code (4 atoms): 11 s on 16 vCPUs (Intel Xeon).", "melt, quench and vibrations of the glass with PET-MAD, 6 runs (99 atoms): 2,040 to 2,109 s each on 4 vCPUs (AMD EPYC).", "r²SCAN relaxation of the glass in our DFT code, 6 runs (99 atoms): 225 to 814 s each on 16 vCPUs (AMD EPYC, Intel Xeon).", "levels of the glass in our DFT code, once with HSE06 and twice with dielectric-dependent PBE0, 6 runs (99 atoms): 215 to 430 s each on 16 vCPUs (AMD EPYC, Intel Xeon).", "melt and quench of the insulator on the channel with PET-MAD, 10 runs (276 atoms): 1,455 to 6,956 s each on 16 vCPUs (AMD EPYC).", "r²SCAN relaxation of the stack in our DFT code, 10 runs (366 atoms): 337 to 1,085 s each on 16 vCPUs (AMD EPYC, Intel Xeon)."]}